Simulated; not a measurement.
{"formula": "Ba2YInSe5", "space_group": "Cmc2_1", "property": "Seebeck coefficient against doping and temperature", "of": {"carriers": "holes"}, "method": {"name": "Boltzmann equation at a constant relaxation time, on r²SCAN's bands with spin–orbit coupling and without rVV10", "program": "The DFT code and BoltzTraP2 26.3.1", "known_error": "In our only tests with gaps over 1 eV in r²SCAN, on three oxides and TiCoSb, whose gaps reach 2.2 eV, it fell short of all 14 measured coefficients, typically by a third. Our checks add no k-points between the lines that a note describes, so a value can occasionally be off by several times what they show, above all where many bands cross near an edge, as in a supercell."}, "notes": ["Each mass is that of one parabolic band with as many holes and the same conductivity or Seebeck coefficient.", "The values without an axis are for grains of all orientations side by side.", "While one sign of carrier conducts, the coefficient depends on how the relaxation time changes with energy, and not on its length. The second set of values has scattering in proportion to the density of states, which in doped crystals missed measurements by more, nearly always falling short, and sometimes had the wrong sign.", "The highest power factor is sought among the dopings of 10¹⁷ to 10²¹ per cm³ that give the coefficient the carriers' own sign, and leave the Fermi level within 0.5 eV of the gap.", "Doping only moves the Fermi level in the static crystal's bands, which is crude at 10²¹ per cm³. Phonon drag and polarons are left out, and whether the crystal can be so doped or so heated isn't calculated.", "The remaining notes are on the crystal's structure and ground state.", "The gap in r²SCAN+rVV10 is typically 20 to 30% too narrow, by our tests."], "values": {"net_doping_per_cm3": [1e+18, 1e+19, 1e+20, 1e+21], "seebeck_coefficient_microvolt_per_K": {"300 K": [485, 292, 136, 41], "600 K": [608, 411, 226, 81], "900 K": [674, 477, 284, 116]}, "seebeck_coefficient_with_scattering_by_density_of_states_microvolt_per_K": {"300 K": [403, 212, 62, -3], "600 K": [516, 320, 138, 14], "900 K": [584, 388, 197, 41]}, "seebeck_coefficient_by_axis_microvolt_per_K": {"a": {"300 K": [510, 319, 165, 57], "600 K": [647, 450, 263, 115], "900 K": [720, 523, 329, 160]}, "b": {"300 K": [470, 277, 118, 37], "600 K": [587, 390, 206, 58], "900 K": [647, 449, 256, 79]}, "c": {"300 K": [507, 314, 153, 27], "600 K": [616, 419, 229, 69], "900 K": [671, 474, 279, 104]}}, "conductivity_over_relaxation_time_1e18_per_ohm_m_s": {"300 K": [0.03, 0.29, 2.4, 15], "600 K": [0.021, 0.21, 1.9, 13], "900 K": [0.016, 0.16, 1.5, 11]}, "conductivity_over_relaxation_time_by_axis_1e18_per_ohm_m_s": {"a": {"300 K": [0.017, 0.17, 1.6, 15], "600 K": [0.016, 0.16, 1.6, 14], "900 K": [0.014, 0.14, 1.4, 13]}, "b": {"300 K": [0.056, 0.54, 4.0, 20], "600 K": [0.034, 0.33, 2.9, 16], "900 K": [0.023, 0.22, 2.1, 13]}, "c": {"300 K": [0.018, 0.17, 1.6, 9.8], "600 K": [0.014, 0.14, 1.3, 8.5], "900 K": [0.011, 0.11, 1.0, 7.1]}}, "undoped_seebeck_coefficient_microvolt_per_K": {"900 K": -616}, "undoped_seebeck_coefficient_with_scattering_by_density_of_states_microvolt_per_K": {"900 K": -838}, "undoped_seebeck_coefficient_by_axis_microvolt_per_K": {"a": {"900 K": -768}, "b": {"900 K": -19}, "c": {"900 K": -708}}, "undoped_conductivity_over_relaxation_time_1e18_per_ohm_m_s": {"900 K": 0.00044}, "undoped_conductivity_over_relaxation_time_by_axis_1e18_per_ohm_m_s": {"a": {"900 K": 0.00068}, "b": {"900 K": 0.00024}, "c": {"900 K": 0.0004}}, "undoped_carriers_of_each_sign_per_cm3": {"900 K": 4600000000000000.0}, "fermi_level_below_the_valence_band_top_eV": {"300 K": [-0.08, -0.02, 0.06, 0.23], "600 K": [-0.23, -0.11, 0.02, 0.21], "900 K": [-0.42, -0.24, -0.06, 0.17]}, "conductivity_mass_in_electron_masses": {"300 K": [0.93, 0.96, 1.2, 1.9], "600 K": [1.3, 1.3, 1.4, 2.2], "900 K": [1.8, 1.8, 1.9, 2.6]}, "seebeck_mass_in_electron_masses": {"300 K": [0.94, 0.96, 1.2, 1.4], "600 K": [1.2, 1.2, 1.3, 1.4], "900 K": [1.4, 1.4, 1.4, 1.4]}, "highest_power_factor_over_relaxation_time_1e10_W_per_m_K2_s": {"300 K": 4.8, "600 K": 12, "900 K": 17}, "doping_at_that_power_factor_per_cm3": {"300 K": 2e+20, "600 K": 3e+20, "900 K": 4e+20}, "seebeck_coefficient_at_that_power_factor_microvolt_per_K": {"300 K": 101, "600 K": 152, "900 K": 170}, "gap_of_these_bands_eV": 1.51}, "structure": {"cell": {"a": 4.27, "b": 18.811, "c": 13.322}, "sites": [["Ba", "4a", 0, 0.1172, 0], ["Ba", "4a", 0, 0.1325, 0.3679], ["Y", "4a", 0, 0.2107, 0.6639], ["In", "4a", 0, 0.4482, 0.2449], ["Se", "4a", 0, 0.05, 0.6314], ["Se", "4a", 0, 0.291, 0.0238], ["Se", "4a", 0, 0.3129, 0.3127], ["Se", "4a", 0, 0.3568, 0.6813], ["Se", "4a", 0, 0.4948, 0.9163]], "relaxed_in": "r²SCAN+rVV10", "starting_structure": "a measured one from the Crystallography Open Database"}, "ground_state": {"method": "r²SCAN+rVV10", "program": "dft", "energy_above_hull_meV_per_atom": 0, "magnetic_order": "none"}, "notes_on_the_results": {"notes": ["The bands have a gap of 1.51 eV, against a gap of 1.60 eV without spin–orbit coupling.", "The sums count the calculated bands' states within 1.2 eV of the band edges, with BoltzTraP2's limit on the Fermi function's argument (fd._FD_XMAX) set to 60. For the second set, our script finds the mean squared velocity at each energy in bins of 0.005 meV, on up to eight randomly shifted k-meshes.", "BoltzTraP2 interpolated the bands from 405 k-points that symmetry leaves distinct, and misses further points near the edges by about 1 meV. The crystal's lattice planes lie up to 13.3 Å apart, so each k-point near a band edge was put on a line of 16 across the zone, at right angles to those planes. As a check, the sums were repeated with lines of half as many, and with a Fourier series that is smoother from one line to the next, each time with other random shifts. That changes the given tables of Seebeck coefficients and conductivities by 3% or less, with a coefficient's size taken as at least 86 μV/K and at most 500.", "The undoped values hang on the gap, and the coefficient above all on the assumption that electrons and holes have the same relaxation time. At 900 K they hold only for a perfect crystal, since a real one's defects can outnumber so few carriers. At 300 and 600 K so few carriers cross the gap that they aren't given."]}, "run_times": {"this_property": ["r²SCAN single point, 2 runs (18 atoms): 20 s (20 k-points) and 53 s (80 k-points) on 4 vCPUs (AMD EPYC).", "r²SCAN single point with band energies (18 atoms, 20 k-points, bands at 48 k-points): 21 s on 16 vCPUs (AMD EPYC).", "r²SCAN single point with band energies (18 atoms, 20 k-points, bands at 4 k-points): 43 s on 4 vCPUs (AMD EPYC).", "r²SCAN+SOC single point with band energies, 3 runs (18 atoms, 20 k-points): from 56 s (bands at 35 k-points) to 90 s (bands at 54 k-points) on 16 vCPUs (AMD EPYC), summing to 3.5 min.", "r²SCAN+SOC single point with band energies, 2 runs (18 atoms, 20 k-points, bands at 160 k-points): 5.3 to 6.6 min each on 16 vCPUs (Intel Xeon).", "BoltzTraP2, band interpolation and Boltzmann transport, 3 runs (18 atoms, 36 bands): from 15 s (215 irreducible k-points) to 23 s (405 irreducible k-points) on 4 vCPUs (AMD EPYC), summing to 56 s.", "Together these used 4.4 vCPU-hours."]}}